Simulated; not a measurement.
{"formula": "SrPd2Si2", "space_group": "I4/mmm", "property": "vacancy", "of": {"defect": "Si vacancy", "charge": 0}, "method": {"name": "r²SCAN supercell, relaxed in a fixed cell", "program": "dft", "known_error": "In 25 pure metals the vacancy's energy was 0.3 eV from the measured one on average and up to 1.1 eV off; no alloy or metallic compound was checked, and of magnetic compounds only two oxides, whose O vacancies were 0.3 and 0.9 eV too high."}, "notes": ["It is in a supercell of 50 atoms that repeats every 9.6 Å.", "In the compound the chemical potential of Si is at most its element's, and wherever it is lower, the vacancy costs less by as much."], "values": {"formation_energy_with_its_atom_put_in_its_element_eV": 1.38, "the_same_with_no_atom_moved_eV": 1.92, "element_as": "Si (space group Fd-3m)", "change_of_net_moment_muB": 0.0}, "structure": {"cell": {"a": 4.313, "c": 9.949}, "sites": [["Sr", "2a", 0, 0, 0], ["Pd", "4d", 0, 0.5, 0.25], ["Si", "4e", 0, 0, 0.3733]], "relaxed_in": "r²SCAN", "starting_structure": "a calculated one from the Materials Project"}, "ground_state": {"method": "r²SCAN", "program": "dft", "energy_above_hull_meV_per_atom": 0, "magnetic_order": "none"}, "notes_on_the_results": {"notes": ["Relaxing moves the nearest atoms: 4 Pd by 0.31 Å outwards; 1 Si by 0.30 Å outwards.", "A learned potential (PET-OMat) gave DFT its first guess, and found no other low minimum by pushing the atoms around this vacancy. From the undistorted crystal, DFT reached the same energy."]}, "run_times": {"this_property": ["The learned potential PET-OMat, relaxations of a supercell with a vacancy (49 atoms, 1 defect position): 34 s on 16 vCPUs (Intel Xeon).", "r²SCAN relaxation in a fixed cell, 3 runs (18 k-points): from 25 s (49 atoms, 4 steps) to 31 s (49 atoms, 6 steps) on 16 vCPUs (AMD EPYC), summing to 81 s.", "r²SCAN single point, 7 runs: from 11 s (5 atoms, 1,500 k-points) to 5.1 min (49 atoms, 150 k-points) on 16 vCPUs, summing to 11 min.", "r²SCAN single point (5 atoms, 180 k-points): 14 s on 4 vCPUs (Intel Xeon).", "Together these used 3.4 vCPU-hours.", "Its runs, timed or not, include those on the perfect crystal, but not any shared ones behind its element's energy."]}}